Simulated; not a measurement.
{"formula": "CsNa2Sb", "space_group": "Pmmn", "property": "Bader charges", "method": {"name": "r²SCAN+rVV10, with Bader's analysis of the density", "program": "our DFT code", "known_error": "In our tests on over 100 crystals, our DFT code's and VASP's mean charges of an element differed by 0.01 e in the median, and by about 0.3 e at most, in perchlorates, where our DFT code's match a calculation with all the electrons."}, "notes": ["A Bader charge is not an oxidation state: in a salt it's usually smaller, and in an alloy it also counts how the atoms share the space.", "Our own script averages the atoms' charges, and gives any maximum of the density on a bond between two like atoms of a non-metal or metalloid to those atoms.", "The values leave out spin–orbit coupling.", "The remaining notes are on the crystal's structure and ground state.", "Without spin–orbit coupling, a narrow gap in r²SCAN+rVV10 of a compound of Sb, Te, Hg or Tl can be too wide as well as too narrow."], "values": {"mean_charges_e": {"Cs": 0.64, "Na": 0.76, "Sb": -2.16}, "mean_basin_volumes_Å3": {"Cs": 48.5, "Na": 12.9, "Sb": 77.8}}, "structure": {"origin_choice": 2, "cell": {"a": 5.37, "b": 7.629, "c": 7.425}, "sites": [["Cs", "2a", 0.25, 0.25, 0.0953], ["Na", "4e", 0.25, 0.0395, 0.6104], ["Sb", "2b", 0.25, 0.75, 0.3079]], "relaxed_in": "r²SCAN+rVV10", "starting_structure": "a calculated one, made by putting other elements into a structure from the Materials Project or the Crystallography Open Database and relaxing it with the learned potential PET-OMat"}, "ground_state": {"method": "r²SCAN+rVV10", "program": "our DFT code", "energy_above_hull_meV_per_atom": 5, "magnetic_order": "none"}, "notes_on_the_results": {"notes": ["The remaining notes are on the crystal's structure and ground state.", "An estimate puts this formula's other structure higher. It rests on a stored DFT result in VASP's r²SCAN+rVV10, shifted by a fit to the scale of our DFT code's r²SCAN+rVV10. Only the shift depends on a structure that a learned potential relaxed."]}, "run_times": {"this_property": ["Our DFT code, r²SCAN+rVV10 single point with Bader charges (8 atoms, 128 k-points): 35 s on 4 vCPUs (Intel Xeon)."]}}